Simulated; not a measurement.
{"layers_of": "C6H6", "formula": "C6H6", "series": "Only the coverage changes.", "abbreviations": {"C6H6": "benzene, C6H6"}, "face": "hexagonal MoSi₂(10-11)", "about": "Part of a network of reactions for the thermal atomic layer deposition of MoSi2 on itself. The slab was cut from the crystal at rev-vdW-DF2's lattice (a = 4.612, c = 6.600 Å), and is 6.8 Å thick, with its lowest 45% of atoms held and Si outermost. In rev-vdW-DF2 it had the lowest surface energy, by only 0.7%, of 24 endings of 6 low-index faces that aren't polar, each in its smallest cell, at chemical potentials midway between those of the film's equilibria with its two neighbouring solids. In rev-vdW-DF2's tests of this slab with Cl, CO and an adatom, a finer k-mesh than the energies' moved an energy of adsorption by up to 0.02 eV (1.5%), a wider cell (where the site was the same) by 0.02 eV (1.3%), and more held layers by 0.03 eV (2.0%), where the percentages are of those energies' mean size. The solid MoSi2 of a cycle's reactions is the usual form, against which this one's static energy is +0.028 eV an atom in rev-vdW-DF2. The film is taken to be this form of the crystal, though it may grow in another, or be amorphous.", "method": "Plane-wave PAW DFT in our DFT code. rev-vdW-DF2 made the structures and vibrations, from starts that learned potentials proposed, and r²SCAN+rVV10, optB88-vdW and RPBE are single points on those structures. optB88-vdW is close kin to rev-vdW-DF2, so their agreement shows little. RPBE has no dispersion, so it binds large fragments too weakly, to the slab and to each other. A star marks what is adsorbed. Energies are electronic, with no zero-point energy unless they say so. PET-MAD ran with D3 dispersion. The slab is Mo18Si42, with its lowest 27 atoms held, in a cell of 1.07 nm² by 25 Å, with a dipole correction. Its k-mesh is 2×2 shifted for structures and 3×3 for energies, which are extrapolated from a Gaussian smearing of 0.2 eV. Each energy had a search for lower electronic states. rev-vdW-DF2's also tested for a magnet, and the other methods have spin only where it found one. Each layer is the lowest that was found with every copy whole and touching the slab, and with no atom of the slab over about 1.8 Å from its site. It has to repeat with the cell, so an order that doesn't fit is missed. Copies may not come within bonding distance, of about 1.25 single bonds, except by metal, Si or B atoms, or as bare P. Nothing here tests a layer against breaking up, or against a compound of the film. The cell holds only a few copies, and some counts can't pack evenly in it. So where the binding jumps, and by how much, depends on the cell as well as on the ligand. ", "known_errors": ["Against 9 binding energies of H, O and small molecules on Ru, Rh and Ir, derived from measurements, the mean absolute error was 0.33 eV (29% of the mean size) in rev-vdW-DF2, 0.49 (43%) in r²SCAN+rVV10, 0.33 (29%) in optB88-vdW and 0.29 (25%) in RPBE. In rev-vdW-DF2, all of them were too strong. RPBE's error is mostly that of NH₃ and two alkanes, which it binds too weakly or not at all. In rev-vdW-DF2, 7 differences between them of over 0.2 eV (0.61 on average) were 25% off, and 100% had the right sign. So rev-vdW-DF2 missed our pass mark (0.2 eV and 25%, with differences under 50% off and 85% right in sign). Trends between faces are barely tested. No measured case had a halogen, a precursor or a large ligand, or was on Mo or a compound.", "Against the 7 densest layers seen in vacuum on Ru and Rh, the mean absolute error was 0.10 of a layer (17% of the mean size) in rev-vdW-DF2, 0.14 (23%) in r²SCAN+rVV10, 0.10 (17%) in optB88-vdW and 0.08 (14%) in RPBE. Ours end where one more molecule binds by under 30 kT, partly at assumed temperatures, and Cl's and Br's were 56% and 31% too dense in rev-vdW-DF2, though slow sticking may limit the measured ones. Against 2 measured falls of binding with coverage on Ru, the mean absolute error was 0.18 eV (41% of the mean size) in rev-vdW-DF2, 0.15 (34%) in r²SCAN+rVV10, 0.18 (40%) in optB88-vdW and 0.07 (16%) in RPBE. So rev-vdW-DF2 met our pass mark (20% in the layers, and 0.2 eV and 50% in the falls). No measured case was of a large ligand, or on Mo or a compound.", "For 42 random fragments and faces, a search twice as long from another seed differed by 0.010 eV a copy on average over 216 counts (4% of their mean change with coverage), and 0.24 at worst, where no atom of the slab had moved by over 0.8 Å. Where one had, it was 0.037 eV a copy on average over 69 counts (11% of their mean change with coverage), and 0.23 at worst.", "In 54 random cases with no spin in the narrower cells, VASP's r²SCAN+rVV10 gave the changes in a copy's mean energy with coverage within 0.011 eV of this program's on average (2.4% of their mean size), and 0.05 eV at worst."], "search": "At each count the learned potential PET-MAD began 80 to 96 relaxations, of ordered and random arrangements and of changes to the lowest. Another learned potential also ranked the lowest, with short anneals. DFT relaxed up to 5 of each count, and a lower one may exist.", "reaction": "C6H6(g) → C6H6*", "how_to_read": "A further copy's energy is the mean for those added since the row before. Structures have z from the clean slab's highest atom, and leave out H. Distances between copies leave out H.", "clean_face_in_rev-vdW-DF2": {"sides_Å": [[10.36, 0.0], [-1.12, 10.3]], "repeats_of_its_smallest_cell": 3, "work_function_eV": 5.07, "highest_atoms_Å": "Si 7.35 4.27 -2.24; Si 4.27 0.84 -2.24; Si 0.07 7.71 -2.24; Mo 5.42 5.99 -2.35; Mo 2.34 2.56 -2.35; Mo 8.50 9.43 -2.35; Mo 9.78 3.63 -1.65; Mo 6.70 0.19 -1.65; Mo 2.50 7.06 -1.65; Mo 5.26 3.06 -1.21; Mo 1.06 9.92 -1.21; Mo 8.34 6.49 -1.21; Si 0.32 1.28 -1.00; Si 6.47 8.15 -1.00; Si 3.40 4.71 -1.00; Si 7.66 2.41 -0.60; Si 3.46 9.27 -0.60; Si 0.38 5.84 -0.60; Si 1.50 3.45 0.00; Si 8.78 0.02 0.00; Si 4.57 6.89 0.00; Si 6.31 5.17 0.00; Si 3.23 1.74 0.00; Si 9.38 8.61 0.00"}, "layers": [{"copies": 1, "per_nm²": 0.9, "each_further_copy_eV": {"rev-vdW-DF2": -0.09, "r²SCAN+rVV10": -0.31, "optB88-vdW": 0.01, "RPBE": 1.3, "range": "1.61 eV, 377% of their mean size (0.32 eV without RPBE)", "signs": "differ, but only by RPBE's"}, "in_rev-vdW-DF2": {"copies_by_their_bonds": {"C to 1 Si (×4)": 1}, "bonds_to_the_slab_Å": {"C–Si": "1.95 to 2.02"}, "mean_bader_charge_e": -2.13, "work_function_eV": 4.42, "largest_move_of_a_slab_atom_Å": 0.45, "structure_Å": "C 3.31 4.78 1.02; C 1.88 4.44 1.42; C 0.93 5.64 1.39; C 1.52 6.83 2.04; C 2.85 7.02 2.16; C 3.87 6.12 1.55"}}, {"copies": 2, "per_nm²": 1.9, "each_further_copy_eV": {"rev-vdW-DF2": -0.02, "r²SCAN+rVV10": -0.12, "optB88-vdW": -0.03, "RPBE": 1.07, "range": "1.19 eV, 384% of their mean size (0.10 eV without RPBE)", "signs": "differ, but only by RPBE's"}, "mean_of_all_copies_eV": {"rev-vdW-DF2": -0.06, "r²SCAN+rVV10": -0.22, "optB88-vdW": -0.01, "RPBE": 1.19}, "in_rev-vdW-DF2": {"copies_by_their_bonds": {"C to 1 Si (×2)": 1, "C to 1 Si (×4)": 1}, "bonds_to_the_slab_Å": {"C–Si": "1.95 to 2.01"}, "to_the_nearest_other_copy_Å": "3.71", "mean_bader_charge_e": -1.63, "work_function_eV": 4.12, "largest_move_of_a_slab_atom_Å": 0.47, "structure_Å": "C 9.05 9.08 1.79; C 7.61 9.63 1.73; C 7.28 10.74 2.66; C 8.25 11.51 3.21; C 9.64 11.20 2.97; C 10.02 10.07 2.33; C 3.33 4.74 1.01; C 1.91 4.37 1.42; C 0.95 5.57 1.42; C 1.54 6.74 2.12; C 2.87 6.94 2.20; C 3.89 6.07 1.55"}}, {"copies": 3, "per_nm²": 2.8, "each_further_copy_eV": {"rev-vdW-DF2": 0.93, "r²SCAN+rVV10": 1.04, "optB88-vdW": 0.76, "RPBE": 1.95, "range": "1.19 eV, 102% of their mean size (0.28 eV without RPBE)", "signs": "agree"}, "mean_of_all_copies_eV": {"r²SCAN+rVV10": 0.2, "optB88-vdW": 0.24, "RPBE": 1.44}, "in_rev-vdW-DF2": {"copies_by_their_bonds": {"C to 1 Si (×2)": 3}, "bonds_to_the_slab_Å": {"C–Si": "1.94 to 2.05"}, "to_the_nearest_other_copy_Å": "3.28 to 3.35", "mean_bader_charge_e": -1.0, "work_function_eV": 4.15, "largest_move_of_a_slab_atom_Å": 0.28, "structure_Å": "C 8.34 0.62 1.81; C 7.73 2.03 1.59; C 8.33 3.12 2.39; C 9.36 2.92 3.25; C 9.93 1.60 3.44; C 9.46 0.53 2.77; C 3.78 9.11 1.49; C 4.87 8.06 1.65; C 4.90 7.37 2.95; C 3.79 7.28 3.72; C 2.54 7.85 3.24; C 2.53 8.71 2.20; C 2.57 1.86 1.76; C 1.95 3.26 1.72; C 2.86 4.31 2.25; C 3.93 4.00 3.02; C 4.20 2.64 3.43; C 3.52 1.62 2.87"}}, {"copies": 4, "per_nm²": 3.7, "mean_of_all_copies_eV": {"rev-vdW-DF2": 0.5, "r²SCAN+rVV10": 0.45, "optB88-vdW": 0.46, "RPBE": 1.83}, "in_rev-vdW-DF2": {"copies_by_their_bonds": {"C to 1 Si (×2)": 3, "C to 1 Mo; C to 1 Si": 1}, "bonds_to_the_slab_Å": {"C–Mo": "2.35", "C–Si": "1.91 to 2.07"}, "to_the_nearest_other_copy_Å": "3.25 to 3.30", "mean_bader_charge_e": -1.04, "work_function_eV": 4.14, "largest_move_of_a_slab_atom_Å": 0.86, "structure_Å": "C 8.06 0.23 1.70; C 7.90 1.77 1.68; C 8.96 2.44 2.47; C 9.75 1.78 3.35; C 9.67 0.35 3.56; C 8.85 -0.39 2.79; C 6.81 5.51 1.57; C 6.74 4.88 2.94; C 7.71 5.18 3.83; C 8.87 5.93 3.40; C 9.16 6.05 2.07; C 8.24 5.54 1.00; C 2.46 4.37 2.48; C 3.39 4.11 3.43; C 3.82 2.76 3.72; C 3.41 1.72 2.96; C 2.51 1.90 1.79; C 1.80 3.26 1.73; C 3.57 9.14 1.48; C 4.53 7.98 1.72; C 4.47 7.42 3.09; C 3.33 7.49 3.82; C 2.15 8.09 3.23; C 2.24 8.87 2.14"}}], "denser_layers": "With 5 copies DFT's relaxations left no such layer: a copy rose out of contact with the slab (6 starts); one of the slab's atoms left its site (1 start). Beyond 2 in the cell further copies are unbound against C6H6(g) in every method, so those rows are forced packings. A real layer may saturate well before that, or take up more by rebuilding the face further.", "lower_structures": ["In rev-vdW-DF2, with 4 in the cell, a start in which a copy rose out of contact with the slab ended 0.98 eV a cell lower, so that layer is at best metastable."], "whether_the_methods_agree_on_further_copies": {"margin_eV": 0.05, "on_each_member's_sign": {"agree": 1, "disagree": 2}, "on_each_pair's_order": {"agree": 2, "disagree": 1}}, "doubts": ["Some of these results are doubtful; see the notes after them."], "notes_on_the_results": {"doubts": ["With 4 in the cell, atoms of the slab move by up to 0.9 Å, which the listed structures don't show. So those energies include a lifting of atoms or a rebuilding of the face, which wasn't searched for itself. They can lie several eV a cell above the lowest, so no further copy's energy is listed between such a row and the next."]}, "run_times": ["a search for a fragment's layers with the learned potential PET-MAD (132 atoms): 4,120 s on 16 vCPUs (AMD EPYC).", "anneals by molecular dynamics, and relaxations with a learned potential, and not DFT, 5 runs (72 to 120 atoms): 95 to 157 s each on one shared H100.", "relaxations with a learned potential, and not DFT, 5 runs (72 to 120 atoms): 2 to 5 s each on one shared H100.", "rev-vdW-DF2 relaxation of a slab in our DFT code, 26 runs (60 to 120 atoms): 35 to 1,022 s each on 16 vCPUs (AMD EPYC, Intel Xeon).", "rev-vdW-DF2 single point on a slab in our DFT code, with a search for lower electronic states, 6 runs (60 to 108 atoms): 21 to 597 s each on 16 vCPUs (AMD EPYC, Intel Xeon).", "r²SCAN+rVV10 single point on a slab in our DFT code, with a search for lower electronic states, 5 runs (60 to 108 atoms): 90 to 180 s each on 16 vCPUs (AMD EPYC, Intel Xeon).", "optB88-vdW single point on a slab in our DFT code, with a search for lower electronic states, 5 runs (60 to 108 atoms): 31 to 47 s each on 16 vCPUs (AMD EPYC, Intel Xeon).", "RPBE single point on a slab in our DFT code, with a search for lower electronic states, 5 runs (60 to 108 atoms): 20 to 66 s each on 16 vCPUs (AMD EPYC, Intel Xeon)."]}